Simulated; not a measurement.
{"formula": "La2Pd6Ge3", "space_group": "P-62m", "property": "electric field gradients and quadrupole couplings", "method": {"name": "r²SCAN", "program": "our DFT code", "known_error": "In our tests on 74 crystals, 83 quadrupole couplings of various elements lay typically 10% from the measured ones, and within 25% four times in five, though small ones can be far off."}, "notes": ["The gradients are for atoms at rest. Vzz is the tensor's principal value of largest size. A coupling is the size of eQVzz/h, for the isotope's tabulated quadrupole moment Q (Stone, IAEA, INDC(NDS)-0833, 2021). A site's number counts its element's sites in the structure's order."], "caution": "Some of these results are doubtful; see the notes after them.", "structure": {"cell": {"a": 7.452, "c": 4.436}, "sites": [["La", "2c", "1/3", "2/3", 0], ["Pd", "3f", 0.2099, 0, 0], ["Pd", "3g", 0.6994, 0, 0.5], ["Ge", "3g", 0.3645, 0, 0.5]], "relaxed_in": "r²SCAN", "starting_structure": "a calculated one from the Alexandria database"}, "values": {"sites": {"La": {"Vzz_1e21_V_per_m2": 0.96, "asymmetry": 0.0, "Vzz_axis": "along c", "isotope": "139La", "quadrupole_coupling_size_MHz": 4.77, "highest_NQR_line_MHz": 1.02}, "Pd1": {"Vzz_1e21_V_per_m2": -7.89, "asymmetry": 0.79, "isotope": "105Pd", "quadrupole_coupling_size_MHz": 126, "highest_NQR_line_MHz": 34.5}, "Pd2": {"Vzz_1e21_V_per_m2": 0.41, "asymmetry": 0.28, "isotope": "105Pd", "quadrupole_coupling_size_MHz": 6.53, "highest_NQR_line_MHz": 1.93}, "Ge": {"Vzz_1e21_V_per_m2": -1.85, "asymmetry": 0.28, "isotope": "73Ge", "quadrupole_coupling_size_MHz": 8.75, "highest_NQR_line_MHz": 1.45}}}, "ground_state": {"method": "r²SCAN", "program": "our DFT code", "energy_above_hull_meV_per_atom": 46, "magnetic_order": "none"}, "notes_on_the_results": {"notes": ["At La, a coarser mesh of k-points changes the gradient by 8%.", "The gradient at Pd1 and Pd2 is what is left of large parts that cancel. In our repeats of gradients over 0.3 × 10²¹ V/m² that passed our other checks, our DFT code's and VASP's sizes differed by over a quarter at 3 of 36 sites of Pd and 12 of 55 of Pt.", "At Pd1, Pd2 and Ge, a coarser mesh of k-points may change the gradient by up to a quarter, or by 0.04 × 10²¹ V/m² where it is small."]}, "run_times": {"this_property": ["Our DFT code, r²SCAN single point with electric field gradients (11 atoms, 1,134 k-points): 17 s on 16 vCPUs (AMD EPYC).", "Our DFT code, r²SCAN single point with electric field gradients (11 atoms, 539 k-points): 55 s on 4 vCPUs (Intel Xeon).", "Together these used 8.2 vCPU-minutes."]}}